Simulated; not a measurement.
{"formula": "Ba2Fe2OSe2F2", "space_group": "I4/mmm", "property": "band gap and magnetic moments under pressure", "method": {"name": "r²SCAN, from cells of slightly less and more volume with the shape and atoms relaxed, at 0 K", "program": "dft", "known_error": "In our tests of r²SCAN on nine mostly stiff crystals without moments, the gap's dE/d ln V was on average 1.0 eV from the measured one and its dE/dP 7 meV per GPa, though a soft crystal's error per GPa can be many times that, and those tests say nothing of a magnet's slopes."}, "notes": ["The remaining notes are on the crystal's structure and ground state.", "r²SCAN can choose the wrong magnetic order, or give one to a crystal that really has none.", "r²SCAN puts the magnetic metals Cr, Fe and Co too low in energy beside many of their compounds, so this crystal's energy above the hull may be too high."], "caution": "Some of these results are doubtful; see the notes after them.", "structure": {"cell": {"a": 4.175, "c": 19.726}, "sites": [["Ba", "4e", 0, 0, 0.1695], ["Fe", "4c", 0, 0.5, 0], ["O", "2a", 0, 0, 0], ["Se", "4e", 0, 0, 0.4116], ["F", "4d", 0, 0.5, 0.25]], "relaxed_in": "r²SCAN", "starting_structure": "a measured one from the Crystallography Open Database"}, "values": {"gap_slope_with_pressure_meV_per_GPa": -7.2, "gap_slope_with_log_volume_eV": 0.48, "least_direct_gap_slope_with_log_volume_eV": 0.48, "log_moment_slope_with_log_volume": 0.09, "hydrostatic_bulk_modulus_GPa": 66.7}, "ground_state": {"method": "r²SCAN", "program": "dft", "energy_above_hull_meV_per_atom": 31, "band_gap_eV": 0.78, "magnetic_order": "antiferromagnetic"}, "notes_on_the_results": {"notes": ["With 2% less and more volume (steps of 0.02 in ln V), and the shape and atoms relaxed, in the same magnetic order, the pressure changes by +1.39 and −1.28 GPa, which is a bulk modulus of 66.7 GPa. Each 1% of volume changes a by 0.21% and c by 0.58%.", "The r²SCAN gap changes by −10 meV when squeezed and by +10 meV when stretched, so dE/d ln V is 0.48 eV and dE/dP is −7.2 meV per GPa.", "The gap stays direct, so the least direct gap has nearly the same slope.", "The integral of the spin density's size, which is 0.84 μB per atom, changes by −0.19% when squeezed and by +0.18% when stretched, so d ln m/d ln V is 0.09.", "A slope of under 1 eV in the volume is within the method's error, so even its sign is unsure.", "The remaining notes are on the crystal's structure and ground state.", "Without a U, the gap in r²SCAN of a compound with moments on an open d shell can be several times too narrow."]}, "run_times": {"this_property": ["r²SCAN relaxation in a fixed cell, 7 runs (36 atoms, 75 k-points, spin-polarised): from 51 s (2 steps) to 1.8 min (4 steps) on 16 vCPUs (AMD EPYC), summing to 8.8 min.", "r²SCAN single point with band energies, 3 runs (36 atoms, 75 k-points, bands at 26 k-points, spin-polarised): 54 to 74 s each on 16 vCPUs (AMD EPYC), summing to 3.1 min.", "Together these used 3.2 vCPU-hours."]}}